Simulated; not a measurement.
{"property": "formation energy and charge levels of a defect in a 2D semiconductor or insulator", "host": "monolayer SnS₂ (1T)", "formula": "SnS2", "defect": "Ag on a site of Sn beside a vacancy on a site of S", "symbol": "Ag_Sn–v_S", "series": ["Atoms on a site of Sn, beside a vacancy on a site of S, in monolayer SnS₂, with what is put in changing", "Monolayers with Ag on the site of a cation beside a vacancy on the site of an anion, with the host changing"], "method": "Plane-wave PAW DFT in our DFT code, on a free-standing monolayer that repeats only in its plane, with no symmetry and no vibrations. r²SCAN+rVV10 made 67 rough relaxations in a cell of 36 sites at one k-point, from different sites, remade bonds, random moves and net spins, and from the lowest neutral shapes among 120 relaxations in a learned potential. The search had no starts from the learned potential PET-MAD. In 3,051 other cases its starts gave a neutral form over 0.1 eV (4% of a typical gap) below the other first starts' in 1.0%, and such a form of another defect in 2.4%. That test covered only neutral states. r²SCAN+rVV10 relaxed the lowest few at each charge in the main cell of 108 sites at Γ, and HSE06, which has no dispersion here, relaxed the lowest few of those, and each charge's shape at the next. r²SCAN+rVV10 also tried HSE06's lowest. rev-vdW-DF2 relaxed only r²SCAN+rVV10's lowest, or failing that HSE06's. Each of these three functionals has its own lattice, which is held. Forces were brought under 0.025 eV/Å. The charges from −2 to +2 were tried. The screened hybrid is a single point on HSE06's structure. It is r²SCAN with a share of exact exchange that follows the sheet's calculated screening, from 13% at short range to 100% at long range. Spin–orbit coupling is only in the values that name it, which are single points with any moment along the normal. Each listed charge's lowest state in the main cell was tested by our DFT code's search for lower electronic states. A charged cell is corrected to a lone defect by our own form of the dielectric-slab correction (after Komsa and others, Phys. Rev. X 4, 031044), with r²SCAN+rVV10's static polarisabilities and the far atoms' potentials.", "lab_check_and_known_error": "This kind missed its lab check for levels, sites and ionisation energies, and passed it for the type of doping. The levels were measured by tunnelling in Mo and W dichalcogenides on substrates, while these sheets are free, and are themselves uncertain by 0.1 to 0.35 eV. With spin–orbit shifts added, HSE06's one-electron levels missed 21 measured depths by 0.30 eV on average (14% of the gap, against a mark of 10%), mostly by being shallower, and ordered 87% of clearly different pairs rightly. Its charge transition levels missed 12 by 0.29 eV (15%), the screened hybrid's by 0.27 (14%), and both ordered only 55% rightly. HSE06 had the measured type of doping in 24 of 26 cases, and the site, shape or spin in 10 of 14, some of them measured on thicker crystals, and two hosts' ionisation energies missed by 3% on average. Before doubtful measurements were set aside those were 25 of 29, 10 of 15 and, for three hosts, 6%. No formation energy was checked against a measurement. In r²SCAN+rVV10, and mostly in Mo and W dichalcogenides, a cell about twice as large moved formation energies and levels by 0.02 eV on average (under 1% of the mean energy or gap), though a shallow carrier's can move by 0.2. In that functional VASP repeated 49 formation energies to 0.02 eV on average (0.7% of their mean size), and 99 levels to under 0.01 eV (0.3% of the gap). In 59 cases from across this kind, a search with three times the starts found an HSE06 state that was over 0.1 eV lower (4% of a typical gap) at 10 of 195 charges, by up to 0.85 eV, though at none in a Mo or W dichalcogenide.", "definitions": "A defect counts as named while its guests stay near their sites and no other atom leaves its own by most of a bond. Other defects of the same atoms, such as swaps, weren't searched in full. Charge transition levels are thermodynamic, between the lowest shapes and spins found at each charge, and include the weakly screened energy of charging a sheet in vacuum. Of the band gaps, only the screened hybrid's and G₀W₀'s have that energy too, so a level just beyond another method's edge (a negative depth) can be inside a free sheet's gap. The screened hybrid's depths can be a few tenths of an eV too large, as its gap is mostly wider than G₀W₀'s and lacks spin–orbit coupling. A substrate or a dielectric would narrow the gap, and make donors and acceptors shallower. A carrier spreads over the cell if its mean weight on the outer half of the atoms is over 60% of that on all. A charge that is only such a carrier isn't counted, and a method that doesn't hold a charge has no value for its levels. A defect that is positive at mid-gap acts as a donor, and one that is negative as an acceptor, while a neutral one may still be a deep trap. There two charges are given where a level lies within 0.1 eV, and a neutral defect's spread carrier counts as given up. The screening length is 2π times the in-plane polarisability. One-electron levels are Kohn–Sham eigenvalues above that method's valence band, aligned by the far atoms with no charge correction. They're among the ten bands on either side of the last filled one, less those that spread over the cell. Without spin or spin–orbit coupling each holds two electrons. HSE06's solid reservoirs have r²SCAN+rVV10's cells, which are scaled to its own minimum unless they hold layers, chains or molecules. In a limit that is rich in one of the host's elements, the monolayer sets the other's, and no further compound is considered. A method in which the monolayer is unstable against its elements has no such limits. Heights count from the bent sheet, and nearest atoms are in Å from the defect's middle, with z along the normal. Moments are Hirshfeld's. A small v is a vacancy.", "notes": ["Ag_Sn–v_S(+2) is counted, in r²SCAN+rVV10 and the runs that start from it, with another shape. There: One Ag lies on a site of Sn, with 5 S at 2.41 (×4) and 2.73 Å. A site of S is empty, and around it Sn–Sn is 4.07 Å, against 3.66 Å in the perfect sheet. The two sites are 2.57 Å apart.", "In HSE06 the level to the charge -2 lies well inside the conduction band, and isn't listed.", "In HSE06 and the screened hybrid the charge +2 isn't listed as stable, since it's the lowest only at Fermi levels where the perfect sheet itself traps carriers, or within 0.05 eV of those."], "host_values": {"lattice_constants_Å": {"HSE06": [3.66], "r²SCAN+rVV10": [3.655], "rev-vdW-DF2": [3.683]}, "bonds_in_HSE06_Å": {"Sn–S": [2.56]}, "band_gap_eV": {"HSE06": 2.52, "screened hybrid": 3.58, "r²SCAN+rVV10": 1.95, "rev-vdW-DF2": 1.48, "r²SCAN+rVV10 with spin–orbit coupling": 1.96, "G₀W₀ from r²SCAN, on HSE06's structure": 3.38}, "valence_band_from_the_vacuum_eV": {"HSE06": -7.44, "screened hybrid": -8.03, "r²SCAN+rVV10": -7.11, "rev-vdW-DF2": -6.95, "r²SCAN+rVV10 with spin–orbit coupling": -7.11}, "static_screening_length_in_r²SCAN+rVV10_Å": 46.2, "carriers_trapped_by_the_perfect_sheet": {"about": "In the same cells and methods, the sheet with no defect was searched for a pair of holes or of electrons that traps itself, from joined atoms and broken bonds, and in HSE06 for a single carrier, from a few distortions. A positive depth means that they are lower trapped than in the band, and a negative one that the state is metastable. No barrier to trapping was calculated, and none of this was checked against a measurement.", "states": [{"carriers": "two holes", "structure_in_HSE06": "Of the host's atoms, these have drawn together: S–S from 3.66 to 2.11 Å. Of the host's atoms, these have drawn apart: S–Sn from 2.56 to 3.73 Å and S–Sn from 2.56 to 3.74 Å. The sheet bends by 0.2 Å across the cell.", "transition": "(+2/0)", "above_the_valence_band_eV": {"HSE06": 0.08, "screened hybrid": 0.51, "r²SCAN+rVV10": -0.37}}]}, "formation_energy_eV_per_formula_unit": {"HSE06": -1.36, "r²SCAN+rVV10": -1.38, "rev-vdW-DF2": -1.11}}, "formation_energy_when_neutral_eV": {"from fcc Ag, α-Sn and α-S": {"HSE06": 2.94, "r²SCAN+rVV10": 3.23, "rev-vdW-DF2": 2.8}, "on the two limits": "They are lower bounds, since a guest's own compounds with the host's elements may form first, which can raise them by several eV.", "Sn-rich, with Ag from fcc Ag": {"HSE06": 2.26, "r²SCAN+rVV10": 2.54, "rev-vdW-DF2": 2.24}, "S-rich, with Ag from fcc Ag": {"HSE06": 1.58, "r²SCAN+rVV10": 1.85, "rev-vdW-DF2": 1.69}}, "energy_to_part_it_into_its_two_neutral_defects_eV": {"HSE06": 2.25, "r²SCAN+rVV10": 1.83, "rev-vdW-DF2": 1.34}, "charge_with_the_Fermi_level_at_mid_gap": {"HSE06": "0", "screened hybrid": "0", "r²SCAN+rVV10": "0", "rev-vdW-DF2": "+1 or 0"}, "charges_stable_within_the_gap": {"HSE06": [1, 0, -1], "screened hybrid": [1, 0, -1]}, "charge_transition_levels": [{"transition": "(+2/+1)", "from_the_vacuum_eV": {"HSE06": -7.4, "screened hybrid": -7.65, "r²SCAN+rVV10": -7.67, "rev-vdW-DF2": -7.6, "r²SCAN+rVV10 with spin–orbit coupling": -7.67}, "above_the_valence_band_eV": {"HSE06": 0.04, "screened hybrid": 0.37, "r²SCAN+rVV10": -0.56, "rev-vdW-DF2": -0.66, "r²SCAN+rVV10 with spin–orbit coupling": -0.56}, "below_the_conduction_band_eV": {"HSE06": 2.49, "screened hybrid": 3.21, "r²SCAN+rVV10": 2.51, "rev-vdW-DF2": 2.14, "r²SCAN+rVV10 with spin–orbit coupling": 2.51}, "notes_on_the_results": {"caution": ["In HSE06 and the screened hybrid the perfect sheet's own level for trapped holes is deeper than this one or within 0.2 eV of it, so in this step the defect holds them little better, if at all. At the charge +2, r²SCAN+rVV10 has another shape or spin than HSE06, and rev-vdW-DF2 starts from that."]}}, {"transition": "(+1/0)", "from_the_vacuum_eV": {"HSE06": -6.42, "screened hybrid": -6.48, "r²SCAN+rVV10": -6.29, "rev-vdW-DF2": -6.21, "r²SCAN+rVV10 with spin–orbit coupling": -6.28}, "above_the_valence_band_eV": {"HSE06": 1.02, "screened hybrid": 1.54, "r²SCAN+rVV10": 0.83, "rev-vdW-DF2": 0.73, "r²SCAN+rVV10 with spin–orbit coupling": 0.83}, "below_the_conduction_band_eV": {"HSE06": 1.5, "screened hybrid": 2.04, "r²SCAN+rVV10": 1.13, "rev-vdW-DF2": 0.75, "r²SCAN+rVV10 with spin–orbit coupling": 1.12}}, {"transition": "(0/-1)", "from_the_vacuum_eV": {"HSE06": -5.32, "screened hybrid": -5.32, "r²SCAN+rVV10": -5.15, "rev-vdW-DF2": -5.21, "r²SCAN+rVV10 with spin–orbit coupling": -5.14}, "above_the_valence_band_eV": {"HSE06": 2.12, "screened hybrid": 2.7, "r²SCAN+rVV10": 1.96, "rev-vdW-DF2": 1.73, "r²SCAN+rVV10 with spin–orbit coupling": 1.97}, "below_the_conduction_band_eV": {"HSE06": 0.4, "screened hybrid": 0.88, "r²SCAN+rVV10": -0.01, "rev-vdW-DF2": -0.25, "r²SCAN+rVV10 with spin–orbit coupling": -0.01}}], "agreement_of_the_methods": "HSE06, r²SCAN+rVV10 and rev-vdW-DF2 agree on the sign of the formation energy from the elements, and span 0.43 eV, or 13% of the largest. HSE06, screened hybrid, r²SCAN+rVV10 and rev-vdW-DF2 agree on its charge at mid-gap, though a level lies close to there. From the vacuum, the 4 functionals' (+2/+1) levels span 0.27 eV, or 11% of HSE06's gap. From the vacuum, the 4 functionals' (+1/0) levels span 0.27 eV, or 11% of HSE06's gap. From the vacuum, the 4 functionals' (0/-1) levels span 0.17 eV, or 7% of HSE06's gap.", "states": [{"charge": 2, "method": "HSE06", "net_spin_μB": 1, "structure": "One Ag lies 0.30 Å along the normal from a site of Sn, with 5 S at 2.48 (×2), 2.61 (×2) and 2.63 Å. A site of S is empty, and around it Sn–Sn is 4.13 Å, against 3.66 Å in the perfect sheet. The two sites are 2.56 Å apart. Of the host's atoms, these have drawn together: S–S from 3.66 to 2.01 Å. Of the host's atoms, these have drawn apart: S–Sn from 2.56 to 3.76 Å (×2). The sheet bends by 0.3 Å across the cell.", "largest_moments_μB": ["S 0.35", "S 0.35", "Ag 0.15", "S 0.06", "S 0.06"], "Bader_charges_e": ["Ag +0.47"], "one_electron_levels_in_the_gap_eV": {"HSE06": ["0.07: up, filled, 92% on S, 7% on Sn", "0.18: up, filled, 82% on S, 12% on Ag, 5% on Sn", "0.51: up, filled, 79% on S, 18% on Ag", "0.13: down, filled, 92% on S, 7% on Sn", "0.23: down, filled, 81% on S, 14% on Ag, 5% on Sn", "2.05: down, empty, 80% on S, 15% on Ag"], "r²SCAN+rVV10 with spin–orbit coupling": ["0.38: empty", "0.95: empty", "1.01: empty"]}, "charge_correction_eV": 2.4, "nearest_atoms": ["Ag 0.00 -1.07 -0.50", "S 1.01 -2.24 1.61", "S -1.00 -2.24 1.61", "S 1.88 0.05 -1.67", "S -1.88 0.05 -1.66", "S 0.00 -3.47 -1.60", "Sn -2.07 2.23 -0.53", "Sn 2.06 2.23 -0.54", "S -1.81 4.08 1.17", "S 1.81 4.08 1.17", "S 3.61 1.06 1.13", "S -3.61 1.06 1.14", "Sn 1.71 -4.34 -0.05", "Sn -1.71 -4.34 -0.05", "S 0.00 3.14 -1.69", "Sn 3.85 -0.90 -0.46", "Sn -3.85 -0.90 -0.45"], "next_states_found": [{"higher_by_eV": {"HSE06": 0.34}, "net_spin_μB": 1, "structure": "One Ag lies on a site of Sn, with 5 S at 2.38 (×4) and 2.79 Å. A site of S is empty, and around it Sn–Sn is 4.09 Å, against 3.66 Å in the perfect sheet. The two sites are 2.56 Å apart."}]}, {"charge": 1, "method": "HSE06", "net_spin_μB": 0, "structure": "One Ag lies on a site of Sn, with 5 S at 2.40 (×4) and 2.86 Å. A site of S is empty, and around it Sn–Sn is 4.09 Å, against 3.66 Å in the perfect sheet. The two sites are 2.56 Å apart.", "Bader_charges_e": ["Ag +0.57"], "one_electron_levels_in_the_gap_eV": {"HSE06": ["0.33: filled, 88% on S, 7% on Ag", "1.77: empty, 74% on S, 22% on Ag"], "r²SCAN+rVV10 with spin–orbit coupling": ["0.44 (×2): filled", "1.21 (×2): empty"]}, "charge_correction_eV": 0.61, "nearest_atoms": ["Ag 0.00 -1.05 -0.08", "S -1.70 -2.07 1.27", "S 1.70 -2.07 1.27", "S 1.71 0.01 -1.39", "S -1.71 0.01 -1.39", "S 0.00 -3.39 -1.73", "Sn 2.05 2.21 -0.28", "Sn -2.05 2.21 -0.28", "S 1.82 4.12 1.35", "S -1.82 4.12 1.35", "S 0.00 3.12 -1.47", "S 3.60 1.10 1.37", "S -3.60 1.10 1.36", "Sn 3.64 -1.08 -0.03", "Sn -3.64 -1.08 -0.03", "Sn -1.76 -4.25 -0.23", "Sn 1.76 -4.25 -0.23"], "next_states_found": [{"higher_by_eV": {"HSE06": 0.38}, "net_spin_μB": 0, "structure": "One S lies 0.06 Å inwards and 1.35 Å sideways from a site of S, with 1 S at 2.06 Å, 1 Ag at 2.78 Å and 1 Sn at 2.78 Å. From it, that site's other neighbours are 1 Sn at 3.97 Å. One Ag lies 1.22 Å along the normal and 0.17 Å sideways from a site of Sn, with 4 S at 2.45 (×2), 2.50 and 2.78 Å. From it, that site's other neighbours are 1 S at 3.51 Å. A site of S is empty, and around it Sn–Sn is 4.13 Å, against 3.66 Å in the perfect sheet. The sheet bends by 0.4 Å across the cell."}]}, {"charge": 0, "method": "HSE06", "net_spin_μB": 1, "structure": "One Ag lies on a site of Sn, with 5 S at 2.52 (×4) and 2.79 Å. A site of S is empty, and around it Sn–Sn is 4.12 Å, against 3.66 Å in the perfect sheet. The two sites are 2.57 Å apart.", "largest_moments_μB": ["Ag 0.26", "S 0.20", "S 0.20", "S 0.14", "S 0.14"], "Bader_charges_e": ["Ag +0.53"], "one_electron_levels_in_the_gap_eV": {"HSE06": ["0.53: up, filled, 85% on S, 11% on Ag", "0.94: up, filled, 77% on S, 19% on Ag", "0.62: down, filled, 84% on S, 12% on Ag", "2.20: down, empty, 69% on S, 26% on Ag, 5% on Sn"], "r²SCAN+rVV10 with spin–orbit coupling": ["0.67: filled", "0.74: filled", "1.11: filled", "1.69: empty"]}, "nearest_atoms": ["Ag 0.00 -1.07 -0.05", "S -1.82 -2.09 1.37", "S 1.82 -2.09 1.37", "S 1.79 0.04 -1.44", "S -1.79 0.04 -1.44", "S 0.00 -3.37 -1.62", "Sn -2.06 2.20 -0.37", "Sn 2.06 2.20 -0.37", "S -1.81 4.11 1.27", "S 1.81 4.11 1.27", "Sn 1.77 -4.18 -0.10", "Sn -1.77 -4.18 -0.10", "Sn 3.62 -1.07 -0.03", "S 3.62 1.14 1.34", "Sn -3.62 -1.07 -0.03", "S -3.62 1.14 1.34", "S 0.00 3.14 -1.56"]}, {"charge": -1, "method": "HSE06", "net_spin_μB": 0, "structure": "One Ag lies 0.05 Å sideways from a site of Sn, with 5 S at 2.65 (×2), 2.69 and 2.71 (×2) Å. A site of S is empty, and around it Sn–Sn is 4.15 Å, against 3.66 Å in the perfect sheet. The two sites are 2.56 Å apart. The sheet bends by 0.2 Å across the cell.", "Bader_charges_e": ["Ag +0.42"], "one_electron_levels_in_the_gap_eV": {"HSE06": ["0.10: filled, 92% on S, 7% on Sn", "0.20: filled, 91% on S, 8% on Sn", "0.91: filled, 75% on S, 20% on Ag", "1.42: filled, 72% on S, 25% on Ag"], "r²SCAN+rVV10 with spin–orbit coupling": ["0.01 (×2): filled", "0.12 (×4): filled", "0.15 (×2): filled", "0.21 (×2): filled", "1.05 (×2): filled", "1.63 (×2): filled"]}, "charge_correction_eV": 0.6, "nearest_atoms": ["Ag 0.00 -1.08 -0.08", "S -1.90 0.07 -1.54", "S 1.90 0.07 -1.54", "S 1.96 -2.10 1.48", "S -1.96 -2.10 1.48", "S 0.00 -3.35 -1.52", "Sn -2.08 2.19 -0.44", "Sn 2.08 2.19 -0.44", "Sn 1.78 -4.12 0.02", "Sn -1.78 -4.12 0.02", "S -1.81 4.11 1.22", "S 1.81 4.11 1.22", "Sn 3.60 -1.05 -0.03", "Sn -3.60 -1.05 -0.03", "S 3.63 1.17 1.32", "S -3.63 1.17 1.32", "S 0.00 3.14 -1.61"], "next_states_found": [{"higher_by_eV": {"HSE06": 0.76}, "net_spin_μB": 0, "structure": "One Ag lies 0.05 Å sideways from a site of Sn, with 5 S at 2.37, 2.42 (×2), 2.44 and 2.89 Å. A site of S is empty, and around it Sn–Sn is 3.77 Å, against 3.66 Å in the perfect sheet. The two sites are 2.57 Å apart. The sheet bends by 0.3 Å across the cell."}]}], "lowest_neutral_shapes_of_the_search": [{"method": "r²SCAN+rVV10, roughly, in the small cell", "above_the_lowest_eV": 0.0, "net_spin_μB": 1, "structure": "One Ag lies 0.10 Å along the normal from a site of Sn, with 5 S at 2.51 (×2), 2.53 (×2) and 2.80 Å. A site of S is empty, and around it Sn–Sn is 4.08 Å, against 3.66 Å in the perfect sheet. The two sites are 2.57 Å apart."}, {"method": "r²SCAN+rVV10, roughly, in the small cell", "above_the_lowest_eV": 1.56, "net_spin_μB": 1, "structure": "One S lies 0.25 Å outwards and 1.01 Å sideways from a site of S, with 1 S at 2.05 Å, 1 Ag at 2.51 Å and 1 Sn at 2.83 Å. From it, that site's other neighbours are 1 Sn at 3.52 Å. One Ag lies 0.29 Å along the normal and 0.08 Å sideways from a site of Sn, with 5 S at 2.51 (×2), 2.56 (×2) and 2.93 Å. A site of S is empty, and around it Sn–Sn is 3.65 Å, against 3.66 Å in the perfect sheet. Of the host's atoms, these have drawn apart: S–Sn from 2.57 to 3.68 Å."}, {"method": "r²SCAN+rVV10, roughly, in the small cell", "above_the_lowest_eV": 1.6, "net_spin_μB": 1, "structure": "One S lies 0.77 Å inwards and 1.19 Å sideways from a site of S, with 1 S at 2.06 Å, 1 Ag at 2.54 Å and 1 Sn at 2.54 Å. From it, that site's other neighbours are 1 Sn at 3.56 Å. One Ag lies 1.34 Å along the normal and 0.22 Å sideways from a site of Sn, with 3 S at 2.39, 2.42 and 2.54 Å. From it, that site's other neighbours are 2 S at 3.31 and 3.56 Å. A site of S is empty, and around it Sn–Sn is 3.56 Å, against 3.66 Å in the perfect sheet. Of the host's atoms, these have drawn apart: S–Sn from 2.57 to 3.32 Å. The sheet bends by 0.2 Å across the cell."}], "run_times": ["r²SCAN+rVV10 single point in our DFT code (36 atoms): 12 s on 4 vCPUs (AMD EPYC).", "r²SCAN+rVV10 rough relaxations of the search, up to eight in turn, in our DFT code, 14 runs (35 atoms): 37 to 1,079 s each on 4 vCPUs (AMD EPYC 9755).", "relaxations with a learned potential, and not DFT (35 atoms): 8 s on one shared H100.", "r²SCAN+rVV10 single point in our DFT code, 7 runs (107 to 108 atoms): 27 to 159 s each on 16 vCPUs (AMD EPYC, AMD EPYC 9755).", "r²SCAN+rVV10 relaxation in our DFT code, 10 runs (107 atoms): 139 to 552 s each on 16 vCPUs (AMD EPYC 9755).", "HSE06 single point in our DFT code (108 atoms): 14 s on one H100.", "HSE06 relaxation in our DFT code, 11 runs (107 atoms): 12 to 19 s each on one H100.", "HSE06 search for a lower electronic state in our DFT code, 5 runs (107 atoms): 27 to 37 s each on one H100.", "r²SCAN+rVV10 search for a lower electronic state in our DFT code, 5 runs (107 atoms): 286 to 394 s each on 16 vCPUs (AMD EPYC 9755).", "screened hybrid single point in our DFT code (108 atoms): 26 s on one H200.", "screened hybrid single point with a search for a lower electronic state in our DFT code, 5 runs (107 atoms): 38 to 83 s each on one H100.", "rev-vdW-DF2 single point in our DFT code (108 atoms): 23 s on 16 vCPUs (AMD EPYC).", "rev-vdW-DF2 relaxation with a search for a lower electronic state in our DFT code, 5 runs (107 atoms): 123 to 299 s each on 16 vCPUs (AMD EPYC 9755).", "r²SCAN+rVV10 spin–orbit single point in our DFT code (108 atoms): 13 s on one H200.", "r²SCAN+rVV10 spin–orbit single point with a search for a lower electronic state in our DFT code, 5 runs (107 atoms): 15 to 28 s each on one H100."]}